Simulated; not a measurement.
{"formula": "Sc3Bi", "space_group": "I4/mmm", "property": "Bader charges", "method": {"name": "r²SCAN, with Bader's analysis of the density", "program": "our DFT code", "known_error": "In our tests on over 100 crystals, our DFT code's and VASP's mean charges of an element differed by 0.01 e in the median, and by about 0.3 e at most, in perchlorates, where our DFT code's match a calculation with all the electrons."}, "notes": ["Sites are numbered by element in the order of the structure's list, and are given only where an element's atoms differ by 0.05 e or more.", "A Bader charge is not an oxidation state: in a salt it's usually smaller, and in an alloy it also counts how the atoms share the space.", "Our own script averages the atoms' charges, and gives any maximum of the density on a bond between two like atoms of a non-metal or metalloid to those atoms.", "Electrons between the atoms, as in an electride, count as an atom's unless the density has a maximum there.", "The values leave out spin–orbit coupling.", "The remaining notes are on the crystal's structure and ground state.", "r²SCAN can give a metal moments that are too large, or that the real one lacks, and can choose the wrong order."], "values": {"mean_charges_e": {"Sc": 0.64, "Bi": -1.93}, "charges_of_unlike_sites_e": {"Sc1": 0.25, "Sc2": 0.84}, "mean_basin_volumes_Å3": {"Sc": 18.6, "Bi": 40.0}}, "structure": {"cell": {"a": 4.377, "c": 10.01}, "sites": [["Sc", "2a", 0, 0, 0], ["Sc", "4d", 0, 0.5, 0.25], ["Bi", "2b", 0, 0, 0.5]], "relaxed_in": "r²SCAN", "starting_structure": "a calculated one from the Alexandria database"}, "ground_state": {"method": "r²SCAN", "program": "our DFT code", "energy_above_hull_meV_per_atom": 85, "magnetic_order": "ferromagnetic"}, "run_times": {"this_property": ["Our DFT code, r²SCAN single point with Bader charges (4 atoms, 2,304 k-points, spin-polarised): 44 s on 4 vCPUs (Intel Xeon)."]}}